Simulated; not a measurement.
{"formula": "Cs2SeBr4Cl2", "space_group": "I4/mmm", "property": "band gap", "method": {"name": "HSE06, without phonons or spin–orbit coupling, but for the values that name the coupling", "program": "dft", "known_error": "In our tests on 150 semiconductors to which it gave 1 to 4 eV, HSE06 missed the measured gap by 0.3 eV on average, and was up to about 1 eV too narrow in ionic ones."}, "notes": ["Coordinates of k are in the reciprocal axes of the conventional cell."], "values": {"band_gap_eV": 2.54, "gap_type": "indirect", "valence_top_at": "zone-boundary point k = (0.5, 0.5, 0.5)", "conduction_bottom_at": "zone-boundary point k = (0.5, 0, 0.5)", "least_direct_gap_eV": 2.92, "least_direct_gap_at": "zone-boundary point k = (0.5, 0, 0.5)", "band_gap_with_spin_orbit_eV": 2.49}, "structure": {"cell": {"a": 7.415, "c": 10.645}, "sites": [["Cs", "4d", 0, 0.5, 0.25], ["Se", "2a", 0, 0, 0], ["Br", "8h", 0.2467, 0.2467, 0], ["Cl", "4e", 0, 0, 0.2281]], "relaxed_in": "r²SCAN+rVV10", "starting_structure": "a calculated one from the Alexandria database"}, "ground_state": {"method": "r²SCAN+rVV10", "program": "dft", "energy_above_hull_meV_per_atom": 4, "band_gap_eV": 1.99, "magnetic_order": "none"}, "notes_on_the_results": {"notes": ["The gap with spin–orbit coupling is HSE06's, less the 0.05 eV that the coupling takes from the gap in r²SCAN on this structure."]}, "run_times": {"this_property": ["HSE06 single point with band energies (9 atoms, 3×3×3 k-mesh, bands at 5 k-points): 12 s on 16 vCPUs (AMD EPYC).", "r²SCAN single point, 2 runs (9 atoms): 5 s (3×3×3 k-mesh) and 8 s (5×5×5 k-mesh) on 4 vCPUs (AMD EPYC).", "r²SCAN single point with band energies, 2 runs (9 atoms, 3×3×3 k-mesh): 9 s (bands at 27 k-points) and 10 s (bands at 43 k-points) on 4 vCPUs.", "r²SCAN+SOC single point with band energies (9 atoms, 3×3×3 k-mesh, with a search for the band edges over many further k-points): 9 s on 16 vCPUs (AMD EPYC).", "Together these used 7.7 vCPU-minutes.", "Of these, the runs added for a study of the band edges with spin–orbit coupling (methods run: r²SCAN, r²SCAN+SOC) used 4.5 vCPU-minutes.", "A calculation may also rest on runs that weren't added for it."]}}